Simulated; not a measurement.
{"formula": "V2Pd3Au2", "space_group": "P-1", "property": "orbital make-up of the electronic states", "method": {"name": "r²SCAN, with Löwdin's projections of the states", "program": "our DFT code", "known_error": "In our tests on 61 crystals, our DFT code and VASP agreed within 0.05 eV on a centre and 1 point on a share nine times in ten, but another choice of orbitals often changes a share by 10 to 60% of itself, and typically moves a centre by 0.1 eV, or by 0.3 for an early metal's d and 0.7 for a metal's p."}, "notes": ["Our DFT code projects the states on free atoms' orbitals, made orthogonal by Löwdin's method, and our own script averages over energy, so counts and shares are approximate.", "A shell's centre is the mean energy of the middle 80% of its filled states, over all its element's atoms, and its marks are the means around their 10% and 90% points. Its count includes its share of the bonds, so a formally empty shell has one too.", "Energies are from the Fermi level, and states are counted down to −12 eV, or −17 for V 3d. A shell may have gaps between its marks, so its centre is a mean and needn't be a level. Weight in a distant band can pull a mark far out, and the centre too.", "Densities of states are of both spins, and are converged to about 5%, except beside narrow peaks and in dips. Those at the Fermi level are averaged over about 0.1 eV, so beside a steep edge they take in its tail.", "The rest of the states lies in shells that aren't named, such as most elements' outer s, or in no orbital, as between the atoms. Most metals' empty p shells aren't projected on, so their neighbours' counts and shares take in part of that weight.", "These states are calculated without spin–orbit coupling, which would split Au 5d."], "caution": "The crystal's structure or ground state is in some doubt; see the notes after the results.", "structure": {"cell": {"a": 2.795, "b": 4.767, "c": 8.485, "alpha": 84.48, "beta": 89.72, "gamma": 73.38}, "sites": [["V", "2i", 0.2993, 0.4342, 0.1349], ["Pd", "1a", 0, 0, 0], ["Pd", "2i", 0.4224, 0.15, 0.7283], ["Au", "2i", 0.1389, 0.7175, 0.5792]], "relaxed_in": "r²SCAN", "starting_structure": "a calculated one from the Alexandria database"}, "values": {"filled_shells": {"V 3d": {"electrons_per_atom": 3.8, "centre_eV": -1.7, "lower_mark_eV": -4.4, "upper_mark_eV": -0.3}, "Pd 4d": {"electrons_per_atom": 9.3, "centre_eV": -3.08, "lower_mark_eV": -5.0, "upper_mark_eV": -1.2}, "Au 5d": {"electrons_per_atom": 9.7, "centre_eV": -4.63, "lower_mark_eV": -6.3, "upper_mark_eV": -2.2}}, "states_at_the_fermi_level_per_eV_per_atom": 0.71, "mean_states_per_eV_per_atom_in_ranges_from_the_fermi_level": {"−1.5 to 0 eV": 0.95, "−0.3 to 0 eV": 0.71, "0 to 0.3 eV": 0.72, "0 to 1.5 eV": 0.76}, "shares_at_the_fermi_level_percent": {"V 3d": 53, "Pd 4d": 23, "Au 5d": 5, "the rest": 20}, "states_at_the_fermi_level_per_eV_per_atom_of_its_element": {"V 3d": 1.3, "Pd 4d": 0.37, "Au 5d": 0.12}}, "ground_state": {"method": "r²SCAN", "program": "our DFT code", "energy_above_hull_meV_per_atom": 83, "magnetic_order": "antiferromagnetic"}, "notes_on_the_results": {"notes": ["Within 1.5 eV of the Fermi level the density of states, per eV and atom and averaged over about 0.1 eV, is highest (1.40) at the lower end of that range. Within 1.5 eV of the Fermi level it is lowest (0.65) at the upper end of that range.", "The remaining notes are on the crystal's structure and ground state.", "The crystal's relaxation began in space group C2/m with 7 atoms in the primitive cell, and didn't keep that symmetry.", "Only some starts reach its moments, and DFT often gives such a metal moments that the real one lacks, so this one's may not be real."]}, "run_times": {"this_property": ["Our DFT code, r²SCAN single point with density of states (14 atoms, 280 k-points, 1,560-point k-mesh for the density of states, spin-polarised): 7.6 min on 16 vCPUs (Intel Xeon)."]}}